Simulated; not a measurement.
{"series": "recombinative desorption, as the reaction changes (crystal: Si; face: (001)-2×1; cover of the other sites: H; site: two neighbouring top atoms that aren't dimerised; strain: strained by +3.0% in its plane)", "what_changes": "the reaction", "about": "These values are gathered from the members' own records, and the series may have further members that aren't given here. A pair of members is compared in the methods that have both. The methods disagree on it if two put it in opposite orders, each by more than any stated margin, and it's otherwise too close to tell if one is within that margin. Signs are counted likewise. A percentage is null where the mean size is within the margin. Agreement between methods doesn't show that they're right.", "quantities": [{"quantity": "the barrier from the lowest earlier minimum on the surface to the saddle, in eV", "methods_and_checks": ["Plane-wave PAW DFT on slabs in the DFT code, with no zero-point terms. A learned potential proposed the structures, r²SCAN+rVV10 converged them, and any other method is a single point on those. This sort of step missed our check against measurements. Against 6 measured barriers to the desorption of H₂ from Si, Ge and diamond, and of HCl and HBr from Ge, with zero-point terms added and the lowest of our mechanisms for each, r²SCAN+rVV10 was off by 0.33 eV on average (15% of their mean size), and too high in 4. On the same structures the error was 0.34 eV (15%) in HSE06-D3(BJ), 0.43 eV (19%) in rev-vdW-DF2, 0.49 eV (21%) in RPBE. Of 8 differences over 0.3 eV between those cases, r²SCAN+rVV10 had the right sign in 8, and was off by 0.63 eV (39%) on average. Most of the references rest on desorption peaks with an assumed prefactor, and are uncertain by about 15%. The largest misses, on diamond, are each for one mechanism. RPBE has no dispersion term, so can put a state that dispersion binds, as it does a large adsorbed molecule, far too high. The methods' agreement is therefore also counted without it. A value “on a cluster” is a hybrid's on the slab, corrected to the named method on a cluster that is cut from it, and so isn't independent of that hybrid's."], "members": [{"member": "Cl* + H* → HCl(g), with one atom from each of two neighbouring top atoms that aren't dimerised (SiH–Cl and SiH–H)", "r²SCAN+rVV10": 2.16, "CCSD(T) on a cluster": 2.43, "HSE06-D3(BJ)": 2.23, "rev-vdW-DF2": 2.01, "RPBE": 2.09, "ωB97M-V": 2.43}, {"member": "H* + H* → H₂(g), with one atom from each of two neighbouring top atoms that aren't dimerised (SiH–H and SiH–H)", "r²SCAN+rVV10": 2.69, "HSE06-D3(BJ)": 2.68, "rev-vdW-DF2": 2.62, "RPBE": 2.59, "ωB97M-V": 3.11}], "agreement": {"margin": 0.03, "all methods but CCSD(T) on a cluster and RPBE": {"on_each_member's_sign": {"agree": 2, "disagree": 0}, "on_each_pair's_order": {"agree": 1, "disagree": 0}}, "all methods": {"on_each_member's_sign": {"agree": 2, "disagree": 0}, "on_each_pair's_order": {"agree": 1, "disagree": 0}}, "HSE06-D3(BJ) against r²SCAN+rVV10": {"on_each_member's_sign": {"agree": 2, "disagree": 0}, "on_each_pair's_order": {"agree": 1, "disagree": 0}, "mean_difference": 0.03, "mean_absolute_difference_as_percent_of_the_mean_size": 1.6, "mean_absolute_difference_in_changes_between_members_as_percent_of_their_mean_size": 15.1}, "rev-vdW-DF2 against r²SCAN+rVV10": {"on_each_member's_sign": {"agree": 2, "disagree": 0}, "on_each_pair's_order": {"agree": 1, "disagree": 0}, "mean_difference": -0.11, "mean_absolute_difference_as_percent_of_the_mean_size": 4.5, "mean_absolute_difference_in_changes_between_members_as_percent_of_their_mean_size": 15.1}, "ωB97M-V against r²SCAN+rVV10": {"on_each_member's_sign": {"agree": 2, "disagree": 0}, "on_each_pair's_order": {"agree": 1, "disagree": 0}, "mean_difference": 0.345, "mean_absolute_difference_as_percent_of_the_mean_size": 14.2, "mean_absolute_difference_in_changes_between_members_as_percent_of_their_mean_size": 28.3}, "RPBE against r²SCAN+rVV10": {"on_each_member's_sign": {"agree": 2, "disagree": 0}, "on_each_pair's_order": {"agree": 1, "disagree": 0}, "mean_difference": -0.085, "mean_absolute_difference_as_percent_of_the_mean_size": 3.5, "mean_absolute_difference_in_changes_between_members_as_percent_of_their_mean_size": 5.7}}}, {"quantity": "the largest rise on the whole way from the reactants to the products, any desorption included, in eV", "methods_and_checks": ["Plane-wave PAW DFT on slabs in the DFT code, with no zero-point terms. A learned potential proposed the structures, r²SCAN+rVV10 converged them, and any other method is a single point on those. This sort of step missed our check against measurements. Against 6 measured barriers to the desorption of H₂ from Si, Ge and diamond, and of HCl and HBr from Ge, with zero-point terms added and the lowest of our mechanisms for each, r²SCAN+rVV10 was off by 0.33 eV on average (15% of their mean size), and too high in 4. On the same structures the error was 0.34 eV (15%) in HSE06-D3(BJ), 0.43 eV (19%) in rev-vdW-DF2, 0.49 eV (21%) in RPBE. Of 8 differences over 0.3 eV between those cases, r²SCAN+rVV10 had the right sign in 8, and was off by 0.63 eV (39%) on average. Most of the references rest on desorption peaks with an assumed prefactor, and are uncertain by about 15%. The largest misses, on diamond, are each for one mechanism. RPBE has no dispersion term, so can put a state that dispersion binds, as it does a large adsorbed molecule, far too high. The methods' agreement is therefore also counted without it. A value “on a cluster” is a hybrid's on the slab, corrected to the named method on a cluster that is cut from it, and so isn't independent of that hybrid's."], "members": [{"member": "Cl* + H* → HCl(g), with one atom from each of two neighbouring top atoms that aren't dimerised (SiH–Cl and SiH–H)", "r²SCAN+rVV10": 2.16, "CCSD(T) on a cluster": 2.43, "HSE06-D3(BJ)": 2.23, "rev-vdW-DF2": 2.01, "RPBE": 2.09, "ωB97M-V": 2.43}, {"member": "H* + H* → H₂(g), with one atom from each of two neighbouring top atoms that aren't dimerised (SiH–H and SiH–H)", "r²SCAN+rVV10": 2.69, "HSE06-D3(BJ)": 2.68, "rev-vdW-DF2": 2.62, "RPBE": 2.59, "ωB97M-V": 3.11}], "agreement": {"margin": 0.03, "all methods but CCSD(T) on a cluster and RPBE": {"on_each_member's_sign": {"agree": 2, "disagree": 0}, "on_each_pair's_order": {"agree": 1, "disagree": 0}}, "all methods": {"on_each_member's_sign": {"agree": 2, "disagree": 0}, "on_each_pair's_order": {"agree": 1, "disagree": 0}}, "HSE06-D3(BJ) against r²SCAN+rVV10": {"on_each_member's_sign": {"agree": 2, "disagree": 0}, "on_each_pair's_order": {"agree": 1, "disagree": 0}, "mean_difference": 0.03, "mean_absolute_difference_as_percent_of_the_mean_size": 1.6, "mean_absolute_difference_in_changes_between_members_as_percent_of_their_mean_size": 15.1}, "rev-vdW-DF2 against r²SCAN+rVV10": {"on_each_member's_sign": {"agree": 2, "disagree": 0}, "on_each_pair's_order": {"agree": 1, "disagree": 0}, "mean_difference": -0.11, "mean_absolute_difference_as_percent_of_the_mean_size": 4.5, "mean_absolute_difference_in_changes_between_members_as_percent_of_their_mean_size": 15.1}, "ωB97M-V against r²SCAN+rVV10": {"on_each_member's_sign": {"agree": 2, "disagree": 0}, "on_each_pair's_order": {"agree": 1, "disagree": 0}, "mean_difference": 0.345, "mean_absolute_difference_as_percent_of_the_mean_size": 14.2, "mean_absolute_difference_in_changes_between_members_as_percent_of_their_mean_size": 28.3}, "RPBE against r²SCAN+rVV10": {"on_each_member's_sign": {"agree": 2, "disagree": 0}, "on_each_pair's_order": {"agree": 1, "disagree": 0}, "mean_difference": -0.085, "mean_absolute_difference_as_percent_of_the_mean_size": 3.5, "mean_absolute_difference_in_changes_between_members_as_percent_of_their_mean_size": 5.7}}}, {"quantity": "the reaction energy, in eV", "methods_and_checks": ["Plane-wave PAW DFT on slabs in the DFT code, with no zero-point terms. A learned potential proposed the structures, r²SCAN+rVV10 converged them, and any other method is a single point on those. This sort of step missed our check against measurements. Against 6 measured barriers to the desorption of H₂ from Si, Ge and diamond, and of HCl and HBr from Ge, with zero-point terms added and the lowest of our mechanisms for each, r²SCAN+rVV10 was off by 0.33 eV on average (15% of their mean size), and too high in 4. On the same structures the error was 0.34 eV (15%) in HSE06-D3(BJ), 0.43 eV (19%) in rev-vdW-DF2, 0.49 eV (21%) in RPBE. Of 8 differences over 0.3 eV between those cases, r²SCAN+rVV10 had the right sign in 8, and was off by 0.63 eV (39%) on average. Most of the references rest on desorption peaks with an assumed prefactor, and are uncertain by about 15%. The largest misses, on diamond, are each for one mechanism. RPBE has no dispersion term, so can put a state that dispersion binds, as it does a large adsorbed molecule, far too high. The methods' agreement is therefore also counted without it. A value “on a cluster” is a hybrid's on the slab, corrected to the named method on a cluster that is cut from it, and so isn't independent of that hybrid's."], "members": [{"member": "Cl* + H* → HCl(g), with one atom from each of two neighbouring top atoms that aren't dimerised (SiH–Cl and SiH–H)", "r²SCAN+rVV10": 1.01, "CCSD(T) on a cluster": 1.02, "HSE06-D3(BJ)": 0.99, "rev-vdW-DF2": 0.96, "RPBE": 0.52, "ωB97M-V": 1.1}, {"member": "H* + H* → H₂(g), with one atom from each of two neighbouring top atoms that aren't dimerised (SiH–H and SiH–H)", "r²SCAN+rVV10": 0.27, "CCSD(T) on a cluster": 0.34, "HSE06-D3(BJ)": 0.28, "rev-vdW-DF2": 0.22, "RPBE": 0.0, "ωB97M-V": 0.39}], "agreement": {"margin": 0.03, "all methods but CCSD(T) on a cluster and RPBE": {"on_each_member's_sign": {"agree": 2, "disagree": 0}, "on_each_pair's_order": {"agree": 1, "disagree": 0}}, "all methods": {"on_each_member's_sign": {"agree": 1, "disagree": 0, "too_close_to_tell": 1}, "on_each_pair's_order": {"agree": 1, "disagree": 0}}, "HSE06-D3(BJ) against r²SCAN+rVV10": {"on_each_member's_sign": {"agree": 2, "disagree": 0}, "on_each_pair's_order": {"agree": 1, "disagree": 0}, "mean_difference": -0.005, "mean_absolute_difference_as_percent_of_the_mean_size": 2.3, "mean_absolute_difference_in_changes_between_members_as_percent_of_their_mean_size": 4.1}, "rev-vdW-DF2 against r²SCAN+rVV10": {"on_each_member's_sign": {"agree": 2, "disagree": 0}, "on_each_pair's_order": {"agree": 1, "disagree": 0}, "mean_difference": -0.05, "mean_absolute_difference_as_percent_of_the_mean_size": 7.8, "mean_absolute_difference_in_changes_between_members_as_percent_of_their_mean_size": 0.0}, "ωB97M-V against r²SCAN+rVV10": {"on_each_member's_sign": {"agree": 2, "disagree": 0}, "on_each_pair's_order": {"agree": 1, "disagree": 0}, "mean_difference": 0.105, "mean_absolute_difference_as_percent_of_the_mean_size": 16.4, "mean_absolute_difference_in_changes_between_members_as_percent_of_their_mean_size": 4.1}, "CCSD(T) on a cluster against r²SCAN+rVV10": {"on_each_member's_sign": {"agree": 2, "disagree": 0}, "on_each_pair's_order": {"agree": 1, "disagree": 0}, "mean_difference": 0.04, "mean_absolute_difference_as_percent_of_the_mean_size": 6.3, "mean_absolute_difference_in_changes_between_members_as_percent_of_their_mean_size": 8.1}, "RPBE against r²SCAN+rVV10": {"on_each_member's_sign": {"agree": 1, "disagree": 0, "too_close_to_tell": 1}, "on_each_pair's_order": {"agree": 1, "disagree": 0}, "mean_difference": -0.38, "mean_absolute_difference_as_percent_of_the_mean_size": 59.4, "mean_absolute_difference_in_changes_between_members_as_percent_of_their_mean_size": 29.7}}}]}